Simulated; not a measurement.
{"formula": "La4Pt3Si", "space_group": "Pmm2", "property": "Bader charges", "method": {"name": "r²SCAN, with Bader's analysis of the density", "program": "our DFT code", "known_error": "In our tests on over 100 crystals, our DFT code's and VASP's mean charges of an element differed by 0.01 e in the median, and by about 0.3 e at most, in perchlorates, where our DFT code's match a calculation with all the electrons."}, "notes": ["Sites are numbered by element in the order of the structure's list, and are given only where an element's atoms differ by 0.05 e or more.", "A Bader charge is not an oxidation state: in a salt it's usually smaller, and in an alloy it also counts how the atoms share the space.", "Our own script averages the atoms' charges, and gives any maximum of the density on a bond between two like atoms of a non-metal or metalloid to those atoms.", "Electrons between the atoms, as in an electride, count as an atom's unless the density has a maximum there.", "The values leave out spin–orbit coupling."], "structure": {"cell": {"a": 4.147, "b": 4.379, "c": 11.318}, "sites": [["La", "1a", 0, 0, 0], ["La", "1b", 0, 0.5, 0.2766], ["La", "1c", 0.5, 0, 0.5001], ["La", "1d", 0.5, 0.5, 0.7701], ["Pt", "1a", 0, 0, 0.7298], ["Pt", "1b", 0, 0.5, 0.5477], ["Pt", "1c", 0.5, 0, 0.2135], ["Si", "1d", 0.5, 0.5, 0.0672]], "relaxed_in": "r²SCAN", "starting_structure": "a calculated one from the Alexandria database"}, "values": {"mean_charges_e": {"La": 1.47, "Pt": -1.57, "Si": -1.18}, "charges_of_unlike_sites_e": {"La1": 1.43, "La2": 1.49, "La3": 1.49, "La4": 1.48, "Pt1": -1.54, "Pt2": -1.52, "Pt3": -1.65}, "mean_basin_volumes_Å3": {"La": 22.6, "Pt": 29.5, "Si": 26.5}}, "ground_state": {"method": "r²SCAN", "program": "our DFT code", "energy_above_hull_meV_per_atom": 24, "magnetic_order": "none"}, "run_times": {"this_property": ["Our DFT code, r²SCAN single point with Bader charges (8 atoms, 432 k-points): 64 s on 4 vCPUs (Intel Xeon)."]}}